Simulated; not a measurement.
{"formula": "Ca3Al2P4", "space_group": "C2/c", "property": "point defect", "of": {"defect": "Al on Ca's site", "site": ["Ca", "4e", 0, 0.0986, 0.25]}, "method": {"name": "DD-RSH-CAM supercell at one k-point, with the atoms held where r²SCAN left them after a search in PBEsol, and corrected for its size", "program": "VASP 6.6.1, with our DFT code for the band gap and the permittivities, and pydefect 0.10.1 for the correction", "known_error": "This sort of defect wasn't checked systematically, but donors' levels deeper than 0.1 eV were 0.4 eV from measured ones on average, and anion vacancies' 0.2 eV."}, "notes": ["VASP then ran DD-RSH-CAM on four of the defect's structures and on the perfect cell, with the atoms held. Those are the states that were stable in r²SCAN or might become so, and the hybrid hasn't tested any other charge. The valence-band top is the perfect cell's highest level, moved by r²SCAN's step from its k-point to the true top, and the gap of 2.1 eV is DD-RSH-CAM's by our DFT code. DD-RSH-CAM's share of exact exchange falls from 100% at short range to 13% at long range, which is the inverse of the crystal's electronic permittivity, and is half way between at 0.4 Å.", "Only the nearest neighbours are listed, so longer bonds may be left out.", "The remaining notes are on the crystal's structure and ground state.", "The gap in r²SCAN is typically 20 to 30% too narrow, by our tests."], "values": {"host_band_gap_eV": 2.12, "stable_charges": [1, 0, -1], "transition_levels": [{"charges": "+1/0", "above_valence_band_eV": 1.37, "below_conduction_band_eV": 0.75}, {"charges": "0/-1", "above_valence_band_eV": 1.62, "below_conduction_band_eV": 0.51}]}, "structure": {"cell": {"a": 12.631, "b": 9.821, "c": 6.46, "beta": 90.39}, "sites": [["Ca", "4e", 0, 0.0986, 0.25], ["Ca", "8f", 0.1206, 0.3708, 0.972], ["Al", "8f", 0.2037, 0.124, 0.5892], ["P", "8f", 0.1136, 0.3281, 0.4765], ["P", "8f", 0.1558, 0.0859, 0.9359]], "relaxed_in": "r²SCAN", "starting_structure": "a calculated one from the Materials Project"}, "ground_state": {"method": "r²SCAN", "program": "our DFT code", "energy_above_hull_meV_per_atom": 0, "magnetic_order": "none"}, "notes_on_the_results": {"notes": ["Charges from +1 to −3 were calculated, in a supercell of 54 atoms whose images lie 9.8 Å apart. There, at one mean-value k-point, away from Γ, VASP relaxed 19 defect structures with PBEsol, and then, with r²SCAN, the best at each charge that the defect held. A relaxation stops, often at its first step in the second functional, once it is predicted to gain under 4 meV more in the first or 8 meV in the second, and that gain is counted. One that runs out of steps may have up to 50 meV left. The size correction (after Kumagai and Oba) uses a static permittivity of 14 to 22 by axis. Of two sites it is on the one that is lowest at a charge of +1, by 0.41 eV in PBEsol. Its other charges were started only there, and on another site its levels may differ.", "As the Fermi level rises through the gap, the defect's charge goes from +1 to 0, then −1. (+1/0) lies 1.37 eV above the valence-band top and 0.75 eV below the conduction-band bottom. (0/−1) lies 1.62 eV above the valence-band top and 0.51 eV below the conduction-band bottom.", "Counting from the valence-band top, the study from r²SCAN's energies, in HSE06's gap of 1.9 eV, has (+1/0) at 1.28 eV; (0/−1) at 1.61 eV. That puts (+1/0) 0.65 eV and (0/−1) 0.32 eV below HSE06's conduction-band bottom.", "At a charge of +1, it has 6 P at 2.55 to 3.06 Å and 2 Al at 3.34 Å, where Ca had 6 P at 2.84 to 3.04 Å and 2 Al at 3.38 Å. At a charge of 0, with one unpaired electron and 45% of the atoms' spin on one Al, it has 4 P at 2.54 to 2.76 Å and 2 Al at 3.36 Å, where Ca had 6 P at 2.84 to 3.04 Å and 2 Al at 3.38 Å (of which 2 P are now 3.30 to 3.33 Å away). At a charge of −1, it has 4 P at 2.64 to 2.86 Å and 2 Al at 3.36 Å, where Ca had 6 P at 2.84 to 3.04 Å and 2 Al at 3.38 Å (of which 2 P are now 3.33 Å away)."]}, "run_times": {"this_property": ["Our DFT code, r²SCAN DFPT permittivity and Born charges with their ground state (18 atoms, 48 k-points, further k-points of its own for the field's response): 70 s on 16 vCPUs (AMD EPYC).", "Our DFT code, RPA@r²SCAN dielectric matrix at one q-point with its ground state (18 atoms, 2 k-points, 1,671 empty bands, 150 eV screening cutoff): 50 s on 16 vCPUs (AMD EPYC).", "Our DFT code, DD-RSH-CAM single point (18 atoms, 36 k-points): 3.0 min on 16 vCPUs (AMD EPYC).", "Our DFT code, DD-RSH-CAM's screened stand-in single point with band energies (18 atoms, 36 k-points, bands at 1 k-point): 2.1 min on 16 vCPUs (AMD EPYC).", "Our DFT code, r²SCAN single point (18 atoms, 24 k-points): 9 s on 4 vCPUs (Intel Xeon Platinum 8375C).", "Our DFT code, HSE06 single point with band energies (18 atoms, 36 k-points, bands at 1 k-point): 3.3 min on 16 vCPUs (AMD EPYC).", "Our DFT code, r²SCAN single point with band energies (18 atoms, 50 k-points, bands at 4 k-points): 17 s on 4 vCPUs (Intel Xeon 6975P-C).", "Our DFT code, r²SCAN DFPT Γ-point phonons, permittivity and Born charges with their ground state (18 atoms, 48 k-points, further k-points of its own for the field's response): 5.5 min on 4 vCPUs (Intel Xeon 6975P-C).", "pydefect, finite-size charge corrections, 23 runs: 2 to 4 s each on 4 vCPUs (AMD EPYC), summing to 67 s.", "Its runs, timed or not, include those on the perfect crystal, and the semilocal search for the defect's structures."]}}